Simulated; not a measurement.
{"formula": "LaPO4", "space_group": "P2_1/c", "property": "the elastic constants, and the bulk, shear and Young's moduli", "method": {"name": "small strains, starting from the crystal as relaxed in rev-vdW-DF2", "program": "VASP 6.6.1", "run_in": "rev-vdW-DF2", "as_run": ["VASP strained the relaxed crystal, in rev-vdW-DF2."], "in_general": "The cell is strained slightly along each independent direction, its atoms are relaxed, and the elastic constants are read from the stresses, in the ground state's own method and magnetic order. The moduli are Hill's means for a dense polycrystal at 0 K. They say how a perfect crystal gives at first, and nothing of when it yields or breaks. Our DFT code, VASP or ABINIT gives the forces and stresses, and our own scripts fit the constants to them. Outside our DFT code they also relax the atoms, and they correct VASP's stress for its cutoff."}, "notes": ["VASP strained the relaxed crystal, in rev-vdW-DF2."], "structure": {"cell": {"a": 6.511, "b": 7.091, "c": 8.296, "beta": 126.49}, "sites": [["La", "4e", 0.1805, 0.1596, 0.2818], ["P", "4e", 0.3094, 0.6637, 0.196], ["O", "4e", 0.1174, 0.6679, 0.6193], ["O", "4e", 0.1958, 0.5068, 0.2515], ["O", "4e", 0.3311, 0.6076, 0.0258], ["O", "4e", 0.4145, 0.2146, 0.1269]], "relaxed_in": "rev-vdW-DF2", "starting_structure": "a measured one from the Crystallography Open Database"}, "values": {"bulk_modulus_in_GPa": 113, "shear_modulus_in_GPa": 53, "Young's_modulus_in_GPa": 137}, "notes_on_the_results": {"notes": ["Elastic constants in GPa (atoms relaxed under strains of about 1%, x along a and y in the plane of a and b): C₁₁ = 244, C₁₂ = 70.0, C₁₃ = 67.3, C₂₂ = 205, C₂₃ = 67.1, C₃₃ = 183, C₄₄ = 46.2, C₅₅ = 42.8, C₆₆ = 45.5, C₁₅ = −2.5, C₂₅ = −16.6, C₃₅ = −16.2, C₄₆ = −12.5.", "A polycrystal, by Hill's mean: bulk modulus 113 GPa, shear modulus 52.6 GPa, Young's modulus 137 GPa, Poisson's ratio 0.30."]}, "run_times": {"this_calculation": ["The learned potential PET-OMat, finite-difference Hessian to precondition DFT's relaxation, 9 runs (24 atoms): 8 to 24 s each on 4 vCPUs (AMD EPYC), summing to 2.3 min.", "VASP, rev-vdW-DF2 relaxation in a fixed cell for the elastic constants, 9 runs (24 atoms, 60 k-points): from 4.2 min to 27 min (both of those: 3 steps) on 32 vCPUs (AMD EPYC), summing to 98 min.", "Together these used 52 vCPU-hours."]}}